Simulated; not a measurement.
{"formula": "IrInGa2", "space_group": "Cmcm", "property": "optical response and colour of a metal", "method": {"name": "r²SCAN", "program": "dft", "known_error": "In our tests on 21 metals, its reflectance near 633 nm missed the measured one by 4 percentage points in the median, but by 19 to 28 in copper, TiN and AuAl₂, and in an earlier test by 38 in VN."}, "notes": ["The spectrum is that of independent particles, without local fields or spin–orbit coupling. The free electrons' damping isn't calculated, but taken as 0.1 eV. The transitions between bands are smeared by 0.1 eV, and their lifetimes, which would smooth peaks and dips, are left out.", "A reflectance is a flat surface's at normal incidence, and the colour is that of its mirror reflection in daylight. They and ε are means over polarisations. The film is free-standing and has that mean ε, and the sunlight is AM1.5G. The sphere is far smaller than the wavelength, and a value for a range is a mean over photon energy. The dip is the lowest clear local minimum from 390 to 750 nm, and its place is only rough.", "The lowest plasmon is taken as the first energy at which ε₁ rises through zero with an ε₂ under 2, or under 5 if that zero is sharp. The strongest peak of energy loss can lie far higher. Over 8 eV ε₁ often grazes zero, so the plasmon can be many eV wide, and another zero could have counted. Its energy hasn't been tested against measurement."], "structure": {"cell": {"a": 3.751, "b": 9.351, "c": 8.013}, "sites": [["Ir", "4c", 0, 0.2245, 0.25], ["In", "4c", 0, 0.9412, 0.25], ["Ga", "8f", 0, 0.3527, 0.5429]], "relaxed_in": "r²SCAN", "starting_structure": "a calculated one from the Alexandria database"}, "values": {"unscreened_plasma_energy_of_free_electrons_eV": 4.55, "least_unscreened_plasma_energy_over_polarisations_eV": 3.14, "polarisation_of_plasmon_and_onset": "along c", "lowest_plasmon_eV": 14.87, "interband_onset_eV": null, "reflectance_percent": {"450 nm": 49, "550 nm": 48, "633 nm": 54, "650 nm": 54}, "permittivity_at_633_nm": {"ε1": 4.8, "ε2": 22}, "dip_in_reflectance": {"wavelength_nm": 510, "reflectance_percent": 45}, "interband_ε2": {"0.5 eV": 31, "0.75 eV": 35, "1 eV": 39, "1.25 eV": 25, "1.5 eV": 20, "2 eV": 21, "3 eV": 21, "5 eV": 11}, "colour_CIELAB": {"L*": 76, "a*": 6, "b*": 1, "C*": 6}, "sunlight_absorbed_by_an_opaque_piece_percent": 43, "daylight_through_a_10_nm_film_percent": 25, "width_of_hyperbolic_range_eV": 0.0, "absorption_of_a_small_sphere_in_water_um2_per_um3": {"400 to 700 nm": 13, "700 to 1350 nm": 4.7}, "mean_interband_ε2_from_800_to_2500_nm": 31}, "ground_state": {"method": "r²SCAN", "program": "dft", "energy_above_hull_meV_per_atom": 29, "magnetic_order": "none"}, "notes_on_the_results": {"notes": ["The free electrons' plasma energy is 4.55 eV (5.1 along a, 3.1 along b and 5.1 along c). The plasmon is given for light polarised along c, where the crystal conducts best. That polarisation's ε₁ first rises through zero at 0.78 eV, but with an ε₂ of 51 that is too damped to count as a plasmon. The lowest zero that is sharp, or has little loss, is the plasmon at 14.87 eV.", "Up to 8 eV, the mean ε₂ of the transitions between bands has local peaks of 43 at 0.9 eV and 21 at 2.9 eV. For light polarised along c, the ε₂ of the transitions between bands is already over 1 at 0.3 eV, the lowest energy that is looked at, so no onset is given. A clear window, in which it stays under 1 just above the plasmon, is looked for only where the plasmon lies under 5 eV.", "At 633 nm, by axis, ε is 1.0 + 18i along a, 17 + 32i along b and −4.1 + 15i along c. Depending on the polarisation, it reflects 51% along a, 57% along b and 55% along c, a contrast of 6 points.", "Between 0.5 and 5 eV, a small sphere of it in water absorbs with its most prominent peak at 2.28 eV, where its cross-section for each volume is 14 μm² per μm³ and ε is 1.1 + 11i for the polarisation that absorbs most. By 5 eV that cross-section has risen further, to 48. The sphere's plasmon needs ε₁ near −3.5 and a small ε₂.", "From 0.57 eV to 2.24 eV, ε₁ is negative for one polarisation and positive for another, and that is the widest of several such stretches. But to count as hyperbolic it has to be larger in size than ε₂ in both, and no such range is 0.05 eV wide. Within that stretch it comes nearest at 1.22 eV, where ε is −6.7 + 36i along a, 12 + 17i along b and −20 + 30i along c."]}, "run_times": {"this_property": ["r²SCAN single point with independent-particle optics (8 atoms, 432 k-points, 216-point k-mesh for the optics, 110 bands, k·p interpolation between the k-points): 1.7 min on 4 vCPUs (AMD EPYC)."]}}